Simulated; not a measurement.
{"formula": "Ge8Se7S", "space_group": "P-1", "property": "shifts of the vibrations at Γ with pressure", "method": {"name": "harmonic modes at Γ, from force constants by displacements in r²SCAN+rVV10, in cells with 2% less and more volume, with the shape and atoms relaxed", "program": "The DFT code, with our own scripts for the modes and their slopes", "known_error": "In our tests on 14 insulators without moments, half of 62 measured slopes, all under 10 cm⁻¹ per GPa, were met within 0.4, and nine in ten within 1.1."}, "notes": ["A Grüneisen parameter is −d ln ν/d ln V, and a slope is that times the frequency over the bulk modulus, both at zero pressure and 0 K.", "Under 50 cm⁻¹ neither a Grüneisen parameter nor a slope counts as a value, since a small error in the forces can change them much.", "In our tests, two codes' Grüneisen parameters differed by up to 0.15 for lines above 170 cm⁻¹, and mostly by up to 0.4 for those from 90 to 150, and none under 90 was compared. For a line near 90 cm⁻¹ that pressure softens fast, they were −5.9 and −4.4.", "Polar modes are taken at their transverse frequencies.", "The cell's angles change too, so the axes' changes needn't add up to the volume's."], "caution": "The crystal's structure or ground state is in some doubt; see the notes after the results.", "structure": {"cell": {"a": 8.805, "b": 8.805, "c": 11.539, "alpha": 73.81, "beta": 73.65, "gamma": 62.17}, "sites": [["Ge", "2i", 0.088, 0.2162, 0.1227], ["Ge", "2i", 0.0898, 0.4721, 0.6256], ["Ge", "2i", 0.1533, 0.0244, 0.8768], ["Ge", "2i", 0.1587, 0.7781, 0.3762], ["Ge", "2i", 0.3332, 0.7267, 0.6297], ["Ge", "2i", 0.3495, 0.4641, 0.1214], ["Ge", "2i", 0.4004, 0.2845, 0.8785], ["Ge", "2i", 0.409, 0.0274, 0.3754], ["Se", "2i", 0.0305, 0.5211, 0.1459], ["Se", "2i", 0.1023, 0.0964, 0.3512], ["Se", "2i", 0.1471, 0.1537, 0.6481], ["Se", "2i", 0.2808, 0.7701, 0.1469], ["Se", "2i", 0.358, 0.3437, 0.3496], ["Se", "2i", 0.3936, 0.4076, 0.6505], ["Se", "2i", 0.4698, 0.9778, 0.8529], ["S", "2i", 0.2156, 0.7361, 0.8467]], "relaxed_in": "r²SCAN+rVV10", "starting_structure": "an ordered model of a disordered alloy, made by putting other elements into a structure from the Materials Project or the Crystallography Open Database and relaxing it with the learned potential PET-OMat"}, "values": {"highest_mode_slope_cm-1_per_GPa": -0.8, "highest_mode_gruneisen_parameter": -0.07, "least_gruneisen_parameter_of_modes_from_50_cm-1": -0.22, "modes": [{"frequency_cm-1": 35, "symmetry": "Ag", "allowed_in": "Raman", "gruneisen_parameter": null, "slope_cm-1_per_GPa": null, "kinetic_energy_and_motion": "Ge 51%, Se 46%"}, {"frequency_cm-1": 36, "symmetry": "Ag", "allowed_in": "Raman", "gruneisen_parameter": null, "slope_cm-1_per_GPa": null, "kinetic_energy_and_motion": "Ge 52%, Se 46%"}, {"frequency_cm-1": 50, "symmetry": "Au", "allowed_in": "infrared", "gruneisen_parameter": null, "slope_cm-1_per_GPa": null, "kinetic_energy_and_motion": "Ge 56%, Se 44%"}, {"frequency_cm-1": 51, "symmetry": "Ag", "allowed_in": "Raman", "gruneisen_parameter": 0.8, "slope_cm-1_per_GPa": 1.6, "kinetic_energy_and_motion": "Ge 56%, Se 42%"}, {"frequency_cm-1": 52, "symmetry": "Au", "allowed_in": "infrared", "gruneisen_parameter": 1.2, "slope_cm-1_per_GPa": 2.4, "kinetic_energy_and_motion": "Ge 55%, Se 44%"}, {"frequency_cm-1": 52, "symmetry": "Ag", "allowed_in": "Raman", "gruneisen_parameter": 1.0, "slope_cm-1_per_GPa": 2.0, "kinetic_energy_and_motion": "Ge 56%, Se 43%"}, {"frequency_cm-1": 54, "symmetry": "Au", "allowed_in": "infrared", "gruneisen_parameter": 1.2, "slope_cm-1_per_GPa": 2.4, "kinetic_energy_and_motion": "Ge 56%, Se 42%"}, {"frequency_cm-1": 55, "symmetry": "Ag", "allowed_in": "Raman", "gruneisen_parameter": 1.2, "slope_cm-1_per_GPa": 2.5, "kinetic_energy_and_motion": "Ge 57%, Se 40%"}, {"frequency_cm-1": 55, "symmetry": "Au", "allowed_in": "infrared", "gruneisen_parameter": 1.1, "slope_cm-1_per_GPa": 2.3, "kinetic_energy_and_motion": "Ge 58%, Se 39%"}, {"frequency_cm-1": 56, "symmetry": "Ag", "allowed_in": "Raman", "gruneisen_parameter": 1.4, "slope_cm-1_per_GPa": 3.1, "kinetic_energy_and_motion": "Ge 59%, Se 37%"}, {"frequency_cm-1": 59, "symmetry": "Ag", "allowed_in": "Raman", "gruneisen_parameter": 3.7, "slope_cm-1_per_GPa": 8.6, "kinetic_energy_and_motion": "Ge 54%, Se 44%"}, {"frequency_cm-1": 67, "symmetry": "Au", "allowed_in": "infrared", "gruneisen_parameter": 0.8, "slope_cm-1_per_GPa": 2.1, "kinetic_energy_and_motion": "Ge 60%, Se 40%"}, {"frequency_cm-1": 67, "symmetry": "Ag", "allowed_in": "Raman", "gruneisen_parameter": 0.8, "slope_cm-1_per_GPa": 2.1, "kinetic_energy_and_motion": "Ge 60%, Se 39%"}, {"frequency_cm-1": 69, "symmetry": "Ag", "allowed_in": "Raman", "gruneisen_parameter": 0.8, "slope_cm-1_per_GPa": 2.3, "kinetic_energy_and_motion": "Ge 63%, Se 34%"}, {"frequency_cm-1": 69, "symmetry": "Au", "allowed_in": "infrared", "gruneisen_parameter": 0.8, "slope_cm-1_per_GPa": 2.3, "kinetic_energy_and_motion": "Ge 64%, Se 32%"}, {"frequency_cm-1": 75, "symmetry": "Au", "allowed_in": "infrared", "gruneisen_parameter": 0.3, "slope_cm-1_per_GPa": 1.0, "kinetic_energy_and_motion": "Se 53%, Ge 47%"}, {"frequency_cm-1": 76, "symmetry": "Au", "allowed_in": "infrared", "gruneisen_parameter": 0.4, "slope_cm-1_per_GPa": 1.1, "kinetic_energy_and_motion": "Se 53%, Ge 45%"}, {"frequency_cm-1": 76, "symmetry": "Ag", "allowed_in": "Raman", "gruneisen_parameter": 0.4, "slope_cm-1_per_GPa": 1.2, "kinetic_energy_and_motion": "Se 55%, Ge 45%"}, {"frequency_cm-1": 78, "symmetry": "Ag", "allowed_in": "Raman", "gruneisen_parameter": 0.4, "slope_cm-1_per_GPa": 1.2, "kinetic_energy_and_motion": "Se 50%, Ge 47%"}, {"frequency_cm-1": 80, "symmetry": "Au", "allowed_in": "infrared", "gruneisen_parameter": -0.1, "slope_cm-1_per_GPa": -0.2, "kinetic_energy_and_motion": "Ge 62%, Se 36%"}, {"frequency_cm-1": 81, "symmetry": "Ag", "allowed_in": "Raman", "gruneisen_parameter": 0.1, "slope_cm-1_per_GPa": 0.2, "kinetic_energy_and_motion": "Ge 62%, Se 38%"}, {"frequency_cm-1": 83, "symmetry": "Au", "allowed_in": "infrared", "gruneisen_parameter": 0.9, "slope_cm-1_per_GPa": 3.0, "kinetic_energy_and_motion": "Se 54%, Ge 46%"}, {"frequency_cm-1": 84, "symmetry": "Ag", "allowed_in": "Raman", "gruneisen_parameter": 0.8, "slope_cm-1_per_GPa": 2.4, "kinetic_energy_and_motion": "Se 52%, Ge 47%"}, {"frequency_cm-1": 85, "symmetry": "Au", "allowed_in": "infrared", "gruneisen_parameter": 0.8, "slope_cm-1_per_GPa": 2.5, "kinetic_energy_and_motion": "Se 52%, Ge 47%"}, {"frequency_cm-1": 85, "symmetry": "Ag", "allowed_in": "Raman", "gruneisen_parameter": 0.6, "slope_cm-1_per_GPa": 2.1, "kinetic_energy_and_motion": "Ge 54%, Se 43%"}, {"frequency_cm-1": 89, "symmetry": "Ag", "allowed_in": "Raman", "gruneisen_parameter": 0.3, "slope_cm-1_per_GPa": 0.9, "kinetic_energy_and_motion": "Ge 63%, Se 31%"}, {"frequency_cm-1": 89, "symmetry": "Au", "allowed_in": "infrared", "gruneisen_parameter": 0.5, "slope_cm-1_per_GPa": 1.8, "kinetic_energy_and_motion": "Ge 56%, Se 36%"}, {"frequency_cm-1": 92, "symmetry": "Au", "allowed_in": "infrared", "gruneisen_parameter": -0.2, "slope_cm-1_per_GPa": -0.8, "kinetic_energy_and_motion": "Ge 55%, Se 43%"}, {"frequency_cm-1": 100, "symmetry": "Ag", "allowed_in": "Raman", "gruneisen_parameter": 0.1, "slope_cm-1_per_GPa": 0.4, "kinetic_energy_and_motion": "Ge 62%, Se 37%"}, {"frequency_cm-1": 101, "symmetry": "Au", "allowed_in": "infrared", "gruneisen_parameter": 0.1, "slope_cm-1_per_GPa": 0.5, "kinetic_energy_and_motion": "Ge 61%, Se 38%"}, {"frequency_cm-1": 102, "symmetry": "Ag", "allowed_in": "Raman", "gruneisen_parameter": 0.3, "slope_cm-1_per_GPa": 1.2, "kinetic_energy_and_motion": "Ge 57%, Se 43%"}, {"frequency_cm-1": 102, "symmetry": "Au", "allowed_in": "infrared", "gruneisen_parameter": 0.3, "slope_cm-1_per_GPa": 1.1, "kinetic_energy_and_motion": "Ge 57%, Se 41%"}, {"frequency_cm-1": 103, "symmetry": "Au", "allowed_in": "infrared", "gruneisen_parameter": 0.4, "slope_cm-1_per_GPa": 1.8, "kinetic_energy_and_motion": "Ge 57%, Se 43%"}, {"frequency_cm-1": 103, "symmetry": "Ag", "allowed_in": "Raman", "gruneisen_parameter": 0.4, "slope_cm-1_per_GPa": 1.5, "kinetic_energy_and_motion": "Ge 56%, Se 44%"}, {"frequency_cm-1": 104, "symmetry": "Au", "allowed_in": "infrared", "gruneisen_parameter": 0.4, "slope_cm-1_per_GPa": 1.7, "kinetic_energy_and_motion": "Ge 55%, Se 45%"}, {"frequency_cm-1": 104, "symmetry": "Ag", "allowed_in": "Raman", "gruneisen_parameter": 0.3, "slope_cm-1_per_GPa": 1.2, "kinetic_energy_and_motion": "Ge 57%, Se 42%"}, {"frequency_cm-1": 105, "symmetry": "Ag", "allowed_in": "Raman", "gruneisen_parameter": 0.5, "slope_cm-1_per_GPa": 2.0, "kinetic_energy_and_motion": "Ge 51%, Se 48%"}, {"frequency_cm-1": 105, "symmetry": "Ag", "allowed_in": "Raman", "gruneisen_parameter": 0.7, "slope_cm-1_per_GPa": 2.9, "kinetic_energy_and_motion": "Ge 49%, Se 49%"}, {"frequency_cm-1": 106, "symmetry": "Au", "allowed_in": "infrared", "gruneisen_parameter": 0.7, "slope_cm-1_per_GPa": 2.8, "kinetic_energy_and_motion": "Ge 49%, Se 48%"}, {"frequency_cm-1": 108, "symmetry": "Au", "allowed_in": "infrared", "gruneisen_parameter": 0.2, "slope_cm-1_per_GPa": 0.9, "kinetic_energy_and_motion": "Ge 67%, Se 30%"}, {"frequency_cm-1": 109, "symmetry": "Ag", "allowed_in": "Raman", "gruneisen_parameter": 0.2, "slope_cm-1_per_GPa": 0.9, "kinetic_energy_and_motion": "Ge 63%, Se 35%"}, {"frequency_cm-1": 111, "symmetry": "Ag", "allowed_in": "Raman", "gruneisen_parameter": 0.2, "slope_cm-1_per_GPa": 0.8, "kinetic_energy_and_motion": "Ge 64%, Se 34%"}, {"frequency_cm-1": 111, "symmetry": "Au", "allowed_in": "infrared", "gruneisen_parameter": 0.2, "slope_cm-1_per_GPa": 0.7, "kinetic_energy_and_motion": "Ge 66%, Se 31%"}, {"frequency_cm-1": 118, "symmetry": "Au", "allowed_in": "infrared", "gruneisen_parameter": 0.6, "slope_cm-1_per_GPa": 2.7, "kinetic_energy_and_motion": "Ge 57%, Se 23%, S 20%"}, {"frequency_cm-1": 119, "symmetry": "Ag", "allowed_in": "Raman", "gruneisen_parameter": 0.6, "slope_cm-1_per_GPa": 2.7, "kinetic_energy_and_motion": "Ge 59%, Se 21%, S 20%"}, {"frequency_cm-1": 167, "symmetry": "Au", "allowed_in": "infrared", "gruneisen_parameter": -0.1, "slope_cm-1_per_GPa": -0.8, "kinetic_energy_and_motion": "Ge 51%, Se 49%; stretches Ge–Se"}, {"frequency_cm-1": 168, "symmetry": "Ag", "allowed_in": "Raman", "gruneisen_parameter": 0.0, "slope_cm-1_per_GPa": -0.1, "kinetic_energy_and_motion": "Se 52%, Ge 48%; stretches Ge–Se"}, {"frequency_cm-1": 170, "symmetry": "Au", "allowed_in": "infrared", "gruneisen_parameter": 0.19, "slope_cm-1_per_GPa": 1.3, "kinetic_energy_and_motion": "Se 61%, Ge 39%; stretches Ge–Se"}, {"frequency_cm-1": 172, "symmetry": "Ag", "allowed_in": "Raman", "gruneisen_parameter": 0.22, "slope_cm-1_per_GPa": 1.4, "kinetic_energy_and_motion": "Se 61%, Ge 39%; stretches Ge–Se"}, {"frequency_cm-1": 173, "symmetry": "Au", "allowed_in": "infrared", "gruneisen_parameter": 0.09, "slope_cm-1_per_GPa": 0.6, "kinetic_energy_and_motion": "Se 57%, Ge 43%; stretches Ge–Se"}, {"frequency_cm-1": 175, "symmetry": "Ag", "allowed_in": "Raman", "gruneisen_parameter": 0.15, "slope_cm-1_per_GPa": 1.0, "kinetic_energy_and_motion": "Se 61%, Ge 39%; stretches Ge–Se"}, {"frequency_cm-1": 175, "symmetry": "Au", "allowed_in": "infrared", "gruneisen_parameter": 0.06, "slope_cm-1_per_GPa": 0.4, "kinetic_energy_and_motion": "Se 57%, Ge 43%; stretches Ge–Se"}, {"frequency_cm-1": 176, "symmetry": "Ag", "allowed_in": "Raman", "gruneisen_parameter": 0.12, "slope_cm-1_per_GPa": 0.8, "kinetic_energy_and_motion": "Se 60%, Ge 40%; stretches Ge–Se"}, {"frequency_cm-1": 177, "symmetry": "Au", "allowed_in": "infrared", "gruneisen_parameter": 0.23, "slope_cm-1_per_GPa": 1.6, "kinetic_energy_and_motion": "Se 61%, Ge 39%; stretches Ge–Se"}, {"frequency_cm-1": 178, "symmetry": "Au", "allowed_in": "infrared", "gruneisen_parameter": 0.17, "slope_cm-1_per_GPa": 1.2, "kinetic_energy_and_motion": "Se 62%, Ge 37%; stretches Ge–Se"}, {"frequency_cm-1": 179, "symmetry": "Ag", "allowed_in": "Raman", "gruneisen_parameter": 0.21, "slope_cm-1_per_GPa": 1.5, "kinetic_energy_and_motion": "Se 61%, Ge 38%; stretches Ge–Se"}, {"frequency_cm-1": 179, "symmetry": "Ag", "allowed_in": "Raman", "gruneisen_parameter": 0.27, "slope_cm-1_per_GPa": 1.9, "kinetic_energy_and_motion": "Se 61%, Ge 39%; stretches Ge–Se"}, {"frequency_cm-1": 180, "symmetry": "Au", "allowed_in": "infrared", "gruneisen_parameter": 0.3, "slope_cm-1_per_GPa": 2.1, "kinetic_energy_and_motion": "Ge 51%, Se 49%; stretches Ge–Se"}, {"frequency_cm-1": 181, "symmetry": "Ag", "allowed_in": "Raman", "gruneisen_parameter": 0.37, "slope_cm-1_per_GPa": 2.6, "kinetic_energy_and_motion": "Se 61%, Ge 38%; stretches Ge–Se"}, {"frequency_cm-1": 181, "symmetry": "Ag", "allowed_in": "Raman", "gruneisen_parameter": 0.22, "slope_cm-1_per_GPa": 1.5, "kinetic_energy_and_motion": "Se 55%, Ge 44%; stretches Ge–Se"}, {"frequency_cm-1": 182, "symmetry": "Au", "allowed_in": "infrared", "gruneisen_parameter": 0.13, "slope_cm-1_per_GPa": 0.9, "kinetic_energy_and_motion": "Se 54%, Ge 44%; stretches Ge–Se"}, {"frequency_cm-1": 183, "symmetry": "Au", "allowed_in": "infrared", "gruneisen_parameter": 0.1, "slope_cm-1_per_GPa": 0.7, "kinetic_energy_and_motion": "Se 57%, Ge 42%; stretches Ge–Se"}, {"frequency_cm-1": 184, "symmetry": "Ag", "allowed_in": "Raman", "gruneisen_parameter": -0.03, "slope_cm-1_per_GPa": -0.2, "kinetic_energy_and_motion": "Ge 51%, Se 49%; stretches Ge–Se"}, {"frequency_cm-1": 185, "symmetry": "Au", "allowed_in": "infrared", "gruneisen_parameter": -0.1, "slope_cm-1_per_GPa": -0.7, "kinetic_energy_and_motion": "Se 50%, Ge 49%; stretches Ge–Se"}, {"frequency_cm-1": 187, "symmetry": "Ag", "allowed_in": "Raman", "gruneisen_parameter": 0.16, "slope_cm-1_per_GPa": 1.2, "kinetic_energy_and_motion": "Se 51%, Ge 47%; stretches Ge–Se"}, {"frequency_cm-1": 189, "symmetry": "Au", "allowed_in": "infrared", "gruneisen_parameter": -0.22, "slope_cm-1_per_GPa": -1.6, "kinetic_energy_and_motion": "Ge 51%, Se 49%; stretches Ge–Se"}, {"frequency_cm-1": 190, "symmetry": "Au", "allowed_in": "infrared", "gruneisen_parameter": 0.05, "slope_cm-1_per_GPa": 0.4, "kinetic_energy_and_motion": "Ge 51%, Se 49%; stretches Ge–Se"}, {"frequency_cm-1": 191, "symmetry": "Ag", "allowed_in": "Raman", "gruneisen_parameter": 0.12, "slope_cm-1_per_GPa": 0.8, "kinetic_energy_and_motion": "Ge 50%, Se 49%; stretches Ge–Se"}, {"frequency_cm-1": 193, "symmetry": "Au", "allowed_in": "infrared", "gruneisen_parameter": 0.03, "slope_cm-1_per_GPa": 0.2, "kinetic_energy_and_motion": "Se 50%, Ge 49%; stretches Ge–Se"}, {"frequency_cm-1": 193, "symmetry": "Ag", "allowed_in": "Raman", "gruneisen_parameter": 0.18, "slope_cm-1_per_GPa": 1.4, "kinetic_energy_and_motion": "Ge 52%, Se 47%; stretches Ge–Se"}, {"frequency_cm-1": 194, "symmetry": "Ag", "allowed_in": "Raman", "gruneisen_parameter": 0.06, "slope_cm-1_per_GPa": 0.4, "kinetic_energy_and_motion": "Se 53%, Ge 45%; stretches Ge–Se"}, {"frequency_cm-1": 195, "symmetry": "Au", "allowed_in": "infrared", "gruneisen_parameter": 0.05, "slope_cm-1_per_GPa": 0.3, "kinetic_energy_and_motion": "Ge 52%, Se 47%; stretches Ge–Se"}, {"frequency_cm-1": 200, "symmetry": "Ag", "allowed_in": "Raman", "gruneisen_parameter": 0.17, "slope_cm-1_per_GPa": 1.3, "kinetic_energy_and_motion": "Ge 59%, Se 38%; stretches Ge–Se"}, {"frequency_cm-1": 201, "symmetry": "Au", "allowed_in": "infrared", "gruneisen_parameter": 0.19, "slope_cm-1_per_GPa": 1.5, "kinetic_energy_and_motion": "Ge 57%, Se 39%; stretches Ge–Se"}, {"frequency_cm-1": 203, "symmetry": "Au", "allowed_in": "infrared", "gruneisen_parameter": -0.11, "slope_cm-1_per_GPa": -0.9, "kinetic_energy_and_motion": "Ge 53%, Se 47%; stretches Ge–Se"}, {"frequency_cm-1": 204, "symmetry": "Ag", "allowed_in": "Raman", "gruneisen_parameter": 0.17, "slope_cm-1_per_GPa": 1.3, "kinetic_energy_and_motion": "Ge 58%, Se 40%; stretches Ge–Se"}, {"frequency_cm-1": 205, "symmetry": "Au", "allowed_in": "infrared", "gruneisen_parameter": 0.12, "slope_cm-1_per_GPa": 1.0, "kinetic_energy_and_motion": "Ge 55%, Se 44%; stretches Ge–Se"}, {"frequency_cm-1": 205, "symmetry": "Ag", "allowed_in": "Raman", "gruneisen_parameter": 0.03, "slope_cm-1_per_GPa": 0.2, "kinetic_energy_and_motion": "Ge 50%, Se 50%; stretches Ge–Se"}, {"frequency_cm-1": 208, "symmetry": "Au", "allowed_in": "infrared", "gruneisen_parameter": 0.1, "slope_cm-1_per_GPa": 0.8, "kinetic_energy_and_motion": "Ge 51%, Se 49%; stretches Ge–Se"}, {"frequency_cm-1": 208, "symmetry": "Ag", "allowed_in": "Raman", "gruneisen_parameter": 0.06, "slope_cm-1_per_GPa": 0.5, "kinetic_energy_and_motion": "Ge 50%, Se 50%; stretches Ge–Se"}, {"frequency_cm-1": 208, "symmetry": "Ag", "allowed_in": "Raman", "gruneisen_parameter": 0.1, "slope_cm-1_per_GPa": 0.8, "kinetic_energy_and_motion": "Ge 51%, Se 49%; stretches Ge–Se"}, {"frequency_cm-1": 210, "symmetry": "Au", "allowed_in": "infrared", "gruneisen_parameter": 0.11, "slope_cm-1_per_GPa": 0.9, "kinetic_energy_and_motion": "Se 50%, Ge 48%; stretches Ge–Se"}, {"frequency_cm-1": 211, "symmetry": "Ag", "allowed_in": "Raman", "gruneisen_parameter": 0.03, "slope_cm-1_per_GPa": 0.2, "kinetic_energy_and_motion": "Se 50%, Ge 49%; stretches Ge–Se"}, {"frequency_cm-1": 213, "symmetry": "Au", "allowed_in": "infrared", "gruneisen_parameter": -0.05, "slope_cm-1_per_GPa": -0.4, "kinetic_energy_and_motion": "Ge 51%, Se 48%; stretches Ge–Se"}, {"frequency_cm-1": 215, "symmetry": "Au", "allowed_in": "infrared", "gruneisen_parameter": -0.07, "slope_cm-1_per_GPa": -0.6, "kinetic_energy_and_motion": "Ge 51%, Se 49%; stretches Ge–Se"}, {"frequency_cm-1": 215, "symmetry": "Ag", "allowed_in": "Raman", "gruneisen_parameter": 0.06, "slope_cm-1_per_GPa": 0.5, "kinetic_energy_and_motion": "Ge 51%, Se 49%; stretches Ge–Se"}, {"frequency_cm-1": 229, "symmetry": "Ag", "allowed_in": "Raman", "gruneisen_parameter": -0.09, "slope_cm-1_per_GPa": -0.8, "kinetic_energy_and_motion": "Ge 48%, Se 46%; stretches Ge–Se"}, {"frequency_cm-1": 249, "symmetry": "Ag", "allowed_in": "Raman", "gruneisen_parameter": 0.17, "slope_cm-1_per_GPa": 1.6, "kinetic_energy_and_motion": "S 80%; stretches Ge–S"}, {"frequency_cm-1": 251, "symmetry": "Au", "allowed_in": "infrared", "gruneisen_parameter": 0.17, "slope_cm-1_per_GPa": 1.6, "kinetic_energy_and_motion": "S 80%; stretches Ge–S"}, {"frequency_cm-1": 255, "symmetry": "Au", "allowed_in": "infrared", "gruneisen_parameter": 0.22, "slope_cm-1_per_GPa": 2.1, "kinetic_energy_and_motion": "S 66%, Ge 31%; stretches Ge–S"}, {"frequency_cm-1": 257, "symmetry": "Ag", "allowed_in": "Raman", "gruneisen_parameter": 0.23, "slope_cm-1_per_GPa": 2.3, "kinetic_energy_and_motion": "S 64%, Ge 31%; stretches Ge–S"}, {"frequency_cm-1": 279, "symmetry": "Au", "allowed_in": "infrared", "gruneisen_parameter": -0.07, "slope_cm-1_per_GPa": -0.8, "kinetic_energy_and_motion": "S 78%, Ge 20%; stretches Ge–S"}, {"frequency_cm-1": 286, "symmetry": "Ag", "allowed_in": "Raman", "gruneisen_parameter": -0.07, "slope_cm-1_per_GPa": -0.8, "kinetic_energy_and_motion": "S 72%, Ge 24%; stretches Ge–S"}], "bulk_modulus_GPa": 26, "percent_change_of_axes_for_1_percent_of_volume": {"a": 0.15, "b": 0.15, "c": 0.38}}, "ground_state": {"method": "r²SCAN+rVV10", "program": "dft", "energy_above_hull_meV_per_atom": 30, "magnetic_order": "none"}, "notes_on_the_results": {"notes": ["A separate calculation of its harmonic spectrum, by frozen waves, found no imaginary mode at its own wavevectors.", "The remaining notes are on the crystal's structure and ground state.", "At its size, the gap in r²SCAN+rVV10 is typically 20 to 40% too narrow, by our tests, and can be under half the real one."]}, "run_times": {"this_property": ["r²SCAN+rVV10 relaxation in a fixed cell, 11 runs (32 atoms, 60 k-points): from 57 s (3 steps) to 2.4 min (6 steps) on 16 vCPUs (AMD EPYC), summing to 17 min.", "r²SCAN+rVV10 finite-difference Γ-point phonons with their ground state, 4 runs (32 atoms): from 47 min (48 k-points) to 2.5 h (140 k-points) on 16 vCPUs (AMD EPYC), summing to 7.7 h.", "Together these used 128 vCPU-hours."]}}